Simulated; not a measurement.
{"series": "NiCpN* → NiN* + (Cp)* (Cp is cyclopentadienyl, C5H5), on the clean faces of conductors", "what_changes": "the face", "about": "These values are gathered from the members' own records, and the series may have further members that aren't given here. A pair of members is compared in the methods that have both. The methods disagree on it if two put it in opposite orders, each by more than any stated margin, and it's otherwise too close to tell if one is within that margin. Signs are counted likewise. A percentage is null where the mean size is within the margin. Agreement between methods doesn't show that they're right.", "quantities": [{"quantity": "the reaction's energy, in eV", "methods_and_checks": ["Plane-wave PAW DFT. rev-vdW-DF2 made the structures and vibrations, from starts that learned potentials proposed, and r²SCAN+rVV10, optB88-vdW and RPBE are single points on those structures. optB88-vdW is close kin to rev-vdW-DF2, so their agreement shows little, and RPBE has no dispersion, so it binds large fragments too weakly. A star marks what is adsorbed. Each fragment is alone in its cell on a clean face, where a film that grows is crowded and rough. Energies are electronic, with no zero-point energy unless they say so. Against 9 binding energies of H, O and small molecules on Ru, Rh and Ir, derived from measurements, the mean absolute error was 0.33 eV (29% of the mean size) in rev-vdW-DF2, 0.49 (43%) in r²SCAN+rVV10, 0.33 (29%) in optB88-vdW and 0.29 (25%) in RPBE. In rev-vdW-DF2, all of them were too strong. RPBE's error is mostly that of NH₃ and two alkanes, which it binds too weakly or not at all. In rev-vdW-DF2, 7 differences between them of over 0.2 eV (0.61 on average) were 25% off, and 100% had the right sign. So rev-vdW-DF2 missed our pass mark (0.2 eV and 25%, with differences under 50% off and 85% right in sign). Trends between faces are barely tested. No measured case had a halogen, a precursor or a large ligand, or was on Mo or a compound. In all 26 whole reactions that were checked against tabulated enthalpies (of metal halides, carbonyls and RuO₄), all four methods put the way from the gaseous precursor to the film too far uphill, by a mean 1.6 to 1.9 eV a molecule (47% to 57% of the mean size). Their spread doesn't show this error, and how it's shared among the steps is unknown."], "members": [{"member": "NiAl(100)", "rev-vdW-DF2": -0.25, "r²SCAN+rVV10": -0.24, "optB88-vdW": -0.29, "RPBE": -0.44}, {"member": "Ni₂Al₃(10-11)", "rev-vdW-DF2": 0.68, "r²SCAN+rVV10": 0.88, "optB88-vdW": 0.61, "RPBE": 0.68}]}, {"quantity": "the barrier, as the rise from the reactants to the highest of them, the top and the products, in eV"}]}